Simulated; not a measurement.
{"formula": "SrCa(CO3)2", "space_group": "Pmc2_1", "property": "Pockels effect", "method": {"name": "r²SCAN perturbation theory for χ⁽²⁾, the Raman tensors, the Born charges and the vibrations at Γ, in a clamped cell at 0 K and at low optical frequency", "program": "The DFT code, with our own scripts for combining those by Veithen, Gonze and Ghosez's formula", "known_error": "In our tests on ten bulk crystals with gaps over 1.5 eV in r²SCAN, a main entry was typically 16% from the measured one and 0.6 to 1.3 times it, but three or four times off against films of AlN and GaN, and other entries were rougher."}, "notes": ["r is in Voigt's notation, with x, y and z along a, b and c. Symmetry gives the entries that aren't listed, and all change sign in the inverted crystal.", "Each largest value is over all polarisations of the light and directions of the field. The field's sense, which isn't given, is the one that makes r positive, and its parts' signs follow that.", "A field E changes the refractive index n by −n³rE/2.", "The remaining notes are on the crystal's structure and ground state.", "The gap in r²SCAN is typically 20 to 30% too narrow, by our tests."], "structure": {"cell": {"a": 5.246, "b": 6.393, "c": 7.343}, "sites": [["Sr", "2a", 0, 0.1115, 0], ["Ca", "2b", 0.5, 0.4823, 0.2947], ["C", "2a", 0, 0.4139, 0.5835], ["C", "2b", 0.5, 0.0383, 0.3222], ["O", "2a", 0, 0.2436, 0.6702], ["O", "2b", 0.5, 0.1504, 0.881], ["O", "4c", 0.211, 0.4923, 0.041], ["O", "4c", 0.2884, 0.1372, 0.2967]], "relaxed_in": "r²SCAN", "starting_structure": "a calculated one from the Materials Project"}, "values": {"largest_r_pm_per_V": 1.47, "largest_n3r_pm_per_V": 6.78, "largest_n3r_over_the_permittivity_along_the_field_pm_per_V": 1.07, "of_the_largest_r": {"light_polarised": "at θ = 67° from z and φ = 90° from x", "field": "at θ = 36° from z and φ = 90° from x", "electrons_part_pm_per_V": 0.59, "ions_part_pm_per_V": 0.88, "clamped_permittivity_along_the_field": 6.9, "vibrations_that_give_most": [{"frequency_cm-1": 169, "part_pm_per_V": 0.68, "kinetic_energy": "60% on O, 17% on Sr, 13% on C and 11% on Ca"}, {"frequency_cm-1": 214, "part_pm_per_V": 0.35, "kinetic_energy": "86% on O"}, {"frequency_cm-1": 206, "part_pm_per_V": 0.31, "kinetic_energy": "58% on O, 18% on Sr, 12% on Ca and 11% on C"}]}, "of_the_largest_n3r": {"light_polarised": "along b", "field": "along c", "refractive_index": 1.674, "r_pm_per_V": 1.44, "electrons_part_pm_per_V": 0.48, "ions_part_pm_per_V": 0.96, "vibrations_that_give_most": [{"frequency_cm-1": 169, "part_pm_per_V": 1.02, "kinetic_energy": "60% on O, 17% on Sr, 13% on C and 11% on Ca"}, {"frequency_cm-1": 214, "part_pm_per_V": 0.64, "kinetic_energy": "86% on O"}]}, "r_pm_per_V": {"r23": -1.44, "r42": -1.18, "r13": 1.02, "r51": 0.98, "r33": 0.14}, "electrons_parts_pm_per_V": {"r23": -0.48, "r42": -0.56, "r13": 0.47, "r51": 0.56, "r33": -0.16}, "ions_parts_pm_per_V": {"r23": -0.96, "r42": -0.62, "r13": 0.54, "r51": 0.42, "r33": 0.31}, "refractive_indices_for_light_polarised": {"along a": 1.689, "along b": 1.674, "along c": 1.554}}, "ground_state": {"method": "r²SCAN", "program": "dft", "energy_above_hull_meV_per_atom": 3, "magnetic_order": "none"}, "notes_on_the_results": {"notes": ["The electrons' response keeps r²SCAN's own gap, which is about 5.5 eV on its k-mesh, though a mesh can miss the band edges. The cell is clamped, as above its acoustic resonances, so the part that a piezoelectric strain adds is left out.", "The ratio of n³r to the clamped permittivity along the field is largest for about the same light and field as n³r."]}, "run_times": {"this_property": ["r²SCAN DFPT Raman tensors and χ⁽²⁾ with their ground state (20 atoms, 3×3×3 k-mesh, 36-point k-mesh for the density and further k-points of its own for the field's response): 42 s on 16 vCPUs (AMD EPYC).", "r²SCAN DFPT Γ-point phonons, permittivity and Born charges with their ground state (20 atoms, 54 k-points, further k-points of its own for the field's response): 51 s on 16 vCPUs (AMD EPYC).", "Together these used 25 vCPU-minutes."]}}